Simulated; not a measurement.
{"formula": "CaMg14CrO16", "space_group": "Pmmm", "property": "refractive index and optical absorption", "method": {"name": "r²SCAN+U by independent particles, moved to HSE06's gap, without excitons, local fields, phonons or spin–orbit coupling", "program": "dft", "known_error": "We have no test on magnets, and in our tests on 54 other crystals with direct gaps over 1.2 eV, it missed the refractive index measured below the gap by 3% on average."}, "notes": ["In a magnet one shift for all transitions is crude, and those within an ion's own shell, which colour many such crystals, are missing.", "The onsets share the error of HSE06's gap. In our tests on 44 magnetic insulators of 3d metals, HSE06 missed the measured gap, mostly an edge of absorption, by 0.7 eV on average, and was usually too wide.", "The remaining notes are on the crystal's structure and ground state.", "In our tests on oxides, the gap in r²SCAN with a U missed measured ones by 0.5 eV on average, and was about as often too wide as too narrow.", "r²SCAN+U can choose the wrong magnetic order, or give one to a crystal that really has none."], "caution": "Some of these results are doubtful; see the notes after them.", "values": {"refractive_index_at_long_wavelengths": 1.74, "electronic_permittivity": 3.02, "refractive_index_at_589_nm": 1.77, "refractive_index_at_589_nm_by_polarisation": {"along a": 1.82, "along b": 1.74, "along c": 1.74}, "birefringence_at_long_wavelengths": 0.048, "birefringence_at_589_nm": 0.085, "abbe_number": null, "onset_of_direct_absorption_at_1_per_μm_eV": 3.0, "onset_above_band_gap_eV": 0.94, "onset_of_direct_absorption_at_10_per_μm_eV": 3.1, "direct_absorption_at_589_nm_per_μm": 0, "efficiency_of_an_ideal_solar_cell_0.5_μm_thick_by_direct_absorption_percent": 2.4}, "structure": {"cell": {"a": 4.276, "b": 8.463, "c": 8.597}, "sites": [["Ca", "1a", 0, 0, 0], ["Mg", "1c", 0, 0, 0.5], ["Mg", "1g", 0, 0.5, 0.5], ["Mg", "2o", 0.5, 0.2553, 0], ["Mg", "2p", 0.5, 0.2507, 0.5], ["Mg", "2s", 0.5, 0, 0.2564], ["Mg", "2t", 0.5, 0.5, 0.2537], ["Mg", "4u", 0, 0.2538, 0.256], ["Cr", "1e", 0, 0.5, 0], ["O", "1b", 0.5, 0, 0], ["O", "1d", 0.5, 0, 0.5], ["O", "1f", 0.5, 0.5, 0], ["O", "1h", 0.5, 0.5, 0.5], ["O", "2m", 0, 0.2631, 0], ["O", "2n", 0, 0.2497, 0.5], ["O", "2q", 0, 0, 0.2632], ["O", "2r", 0, 0.5, 0.2652], ["O", "4v", 0.5, 0.2501, 0.2494]], "relaxed_in": "r²SCAN+U (U = 1 eV on Cr)", "starting_structure": "a calculated one from the Materials Project"}, "ground_state": {"method": "r²SCAN+U", "program": "dft", "energy_above_hull_meV_per_atom": 70, "magnetic_order": "ferromagnetic", "kind_of_order_is_decided_in_this_method": false}, "notes_on_the_results": {"notes": ["Every transition is moved up by 1.23 eV, which makes the least direct gap 2.93 eV, as in HSE06. The band gap in HSE06 is 2.06 eV, and without phonons nothing is absorbed between the two. The calculated cell is nearly 16 copies of a smaller one, whose bands it folds together, so the least direct gap here may be an indirect gap of that smaller cell.", "The transition across r²SCAN+U's least direct gap, at Γ in this cell's folded zone, is forbidden or nearly so: its Kane energy 2|p|²/m is under 0.01 eV. No transition at that point up to 3.0 eV higher has a mean Kane energy of 1 eV.", "Some polarisation reaches 1 per μm at 2.98 eV, but from 3.61 to 4.96 eV none does, and only at 6.40 eV do they all. By axis, it is first reached at 2.98 eV along a, 6.40 eV along b and 4.97 eV along c. In between, the strongest absorption falls back to 0.19 per μm, at 3.67 eV.", "Up to 10 eV, the mean ε₂, smoothed by 0.1 eV, has a peak of 0.86 at 3.1 eV.", "The mean index rises by 0.0349 from 656 to 486 nm, for an Abbe number of 22.0, which doesn't count, since with phonons the crystal would absorb some of that light across its indirect gap.", "Sunlight (AM1.5G) offers 13.2 mA/cm² above the band gap of 2.06 eV, of which a film 500 nm thick on a mirror, with no reflection at its front, absorbs 1.6 by direct transitions. With only the radiative loss of a perfect absorber with that gap, a film's efficiency would be 2.4%.", "A weaker band lies below the main absorption, and the onset at 1 per μm may be either's.", "The remaining notes are on the crystal's structure and ground state.", "The lowest calculated mixture of competing phases rests on the fitted energy of Cr, with which that metal's compounds are usually off by 0.1 eV for each of its atoms, and seldom by over 0.3. Alloys and other metal-rich compounds of Cr are left out in r²SCAN+U, and one of them might lower the mixture.", "The magnetic order is undecided, since the lowest states are too close to rank with confidence.", "The gap depends on the order: in r²SCAN+U and on the same k-points, another state, with opposed spins and no net moment, has a gap that is 0.12 eV wider."]}, "run_times": {"this_property": ["HSE06 single point with band energies (32 atoms, 45 k-points, bands at 8 k-points, spin-polarised): 95 s on 16 vCPUs (AMD EPYC).", "r²SCAN+U single point with independent-particle optics (32 atoms, 160 k-points, 80-point k-mesh for the optics, 219 bands, k·p interpolation between the k-points, spin-polarised): 67 s on 16 vCPUs (AMD EPYC).", "r²SCAN+U single point with independent-particle optics (32 atoms, 160 k-points, 1 k-point for the optics, 52 empty bands, spin-polarised): 60 s on 16 vCPUs (AMD EPYC).", "Together these used 59 vCPU-minutes."]}}